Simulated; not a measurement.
{"formula": "Ag2MgNpS4", "space_group": "P2/m", "property": "effective masses", "method": {"name": "r²SCAN without spin–orbit coupling or phonons, as the bare bands' conductivity masses, averaged over each edge's carriers at 300 K", "program": "The DFT code and BoltzTraP2 26.3.1", "known_error": "We have no test on magnets or on bands as narrow as its electrons', whose masses depend strongly on the functional, and whose real carriers often hop as small polarons."}, "notes": ["A carrier's mass is the harmonic mean over directions.", "The distance to the next band is the least at one k-point, among the states within 0.1 eV of the edge.", "The moments are held in their order, which a real crystal may have lost at 300 K. Another order, even of nearly the same energy, can halve or double a heavy mass.", "In reality an actinide's 5f bands are much changed by spin–orbit coupling and by correlation, which are left out, so the figures for any edge that is made of them are only a rough guide.", "The remaining notes are on the crystal's structure and ground state.", "A partly filled 5f shell has several states in r²SCAN, and a calculation can end in one that is up to 0.1 eV per atom above the lowest, with another gap and another ranking of the magnetic orders.", "The ground state's moments on neptunium are the spins alone, without the orbital moments that spin–orbit coupling brings. The real moments on neptunium, and their order, may be quite different, or they may vanish.", "r²SCAN puts the filled 5f levels of neptunium too high and the empty ones too low, so the real gap may be much wider than r²SCAN's.", "r²SCAN can choose the wrong magnetic order, or give one to a crystal that really has none."], "caution": "Some of these results are doubtful; see the notes after them.", "structure": {"cell": {"a": 6.525, "b": 3.964, "c": 6.65, "beta": 109.03}, "sites": [["Ag", "1a", 0, 0, 0], ["Ag", "1f", 0, 0.5, 0.5], ["Mg", "1e", 0.5, 0.5, 0], ["Np", "1g", 0.5, 0, 0.5], ["S", "2m", 0.2681, 0, 0.765], ["S", "2n", 0.2615, 0.5, 0.2496]], "relaxed_in": "r²SCAN", "starting_structure": "a calculated one from the Alexandria database"}, "values": {"electron_mass_mₑ": 4.8, "electron_masses_by_direction_mₑ": {"along b": 2.6, "at 6° from [10−1]": 6.7, "at 7° from [101]": 12}, "electron_density_of_states_mass_mₑ": 6.4, "effective_density_of_conduction_states_at_300_K_per_cm3": 4.1e+20, "distance_to_the_next_conduction_band_of_its_spin_eV": 0.04, "hole_mass_mₑ": 0.96, "hole_masses_by_direction_mₑ": {"at 6° from [101]": 0.48, "along b": 1.4, "at 7° from [10−1]": 3.1}, "hole_density_of_states_mass_mₑ": 1.2, "effective_density_of_valence_states_at_300_K_per_cm3": 3.2e+19, "distance_to_the_next_valence_band_of_its_spin_eV": 0.28}, "ground_state": {"method": "r²SCAN", "program": "dft", "energy_above_hull_meV_per_atom": 43, "magnetic_order": "antiferromagnetic"}, "notes_on_the_results": {"notes": ["The gap of these bands, 0.90 eV, is well under HSE06's, 1.82, so their edges may be other states than the real ones, or have other shapes.", "The magnetic cell is twice as large as the crystal's primitive cell. That folds the bands, so the next band can be the same one, brought from another wavevector."]}, "run_times": {"this_property": ["r²SCAN single point with band energies, 6 runs (16 atoms, 126 k-points, spin-polarised): from 58 s (bands at 55 k-points) to 3.3 min (bands at 265 k-points) on 16 vCPUs, summing to 13 min.", "BoltzTraP2, band interpolation and Boltzmann transport (16 atoms, 18 bands, 578 irreducible k-points): 9 s on 4 vCPUs (Intel Xeon).", "Together these used 3.4 vCPU-hours."]}}